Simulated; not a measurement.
{"material": "amorphous Si₅₀B₃₀K₂₀ oxide", "nominal_atomic_percent": {"B": 11.76, "K": 7.84, "O": 60.78, "Si": 19.61}, "how_its_cells_were_made": "The learned potential PET-MAD-S 1.6 cooled 6 melts of about 102 atoms (starting temperature 3900 to 4300 K) at 110 to 120 K/ps, with its pressure corrected to DFT's, to 45% of their starting temperature, and then to 300 K in a few ps. VASP, in r²SCAN+rVV10 without spin, then relaxed each glass's atoms and volume at 0 K. Springs kept the hot anions from pairing. So fast a quench leaves more disorder than a real glass has, and the composition may really crystallise or unmix.", "cell": "Number 4 of 6. One cell's values scatter about the glass's.", "atoms_in_the_cell": {"B": 12, "K": 8, "O": 62, "Si": 20}, "structure": {"method": "A learned potential's quench, last relaxed in r²SCAN+rVV10 by our DFT code.", "cubic_cell_side_angstrom": 11.554, "positions_angstrom": {"B": [[1.38, 5.35, 9.79], [3.9, 5.06, 9.46], [4.89, 4.84, 4.38], [1.42, 3.2, 10.99], [11.0, 11.38, 7.34], [2.25, 2.75, 5.79], [5.85, 11.13, 5.11], [4.81, 11.43, 2.94], [8.58, 3.87, 4.68], [6.16, 1.29, 10.44], [7.0, 3.55, 3.67], [4.17, 1.24, 4.84]], "K": [[8.21, 1.07, 6.78], [3.63, 8.76, 6.47], [10.44, 7.88, 0.21], [9.37, 2.55, 0.75], [8.3, 6.54, 7.59], [7.34, 10.09, 1.42], [7.01, 7.37, 3.99], [2.46, 2.77, 2.57]], "O": [[9.07, 8.21, 2.49], [6.85, 1.63, 0.04], [10.94, 0.01, 11.28], [5.8, 0.71, 2.28], [1.29, 0.43, 1.68], [3.88, 7.98, 2.14], [1.85, 9.62, 2.69], [4.2, 10.61, 1.91], [4.37, 10.72, 10.28], [2.68, 9.3, 0.21], [10.18, 10.32, 6.83], [7.05, 3.08, 2.31], [2.22, 3.73, 6.76], [0.6, 2.25, 11.53], [0.82, 10.89, 7.59], [0.74, 8.23, 7.5], [2.38, 9.44, 9.15], [3.45, 2.21, 5.5], [1.09, 11.53, 4.38], [8.99, 10.12, 10.4], [3.82, 0.77, 3.62], [5.27, 0.78, 5.51], [1.95, 0.05, 10.69], [2.75, 2.97, 10.98], [4.78, 2.87, 1.03], [4.14, 5.05, 5.52], [6.56, 9.33, 10.38], [5.04, 2.01, 10.1], [11.19, 5.95, 6.63], [0.82, 4.33, 10.53], [7.9, 9.24, 8.16], [8.73, 0.58, 2.08], [10.61, 1.44, 3.81], [2.38, 7.11, 4.18], [4.72, 4.59, 10.46], [11.38, 9.54, 9.65], [9.74, 4.1, 5.39], [7.84, 2.72, 4.66], [6.57, 0.3, 9.61], [9.79, 6.5, 4.45], [10.69, 8.86, 4.65], [9.11, 10.97, 4.53], [8.33, 8.74, 5.83], [4.22, 4.87, 8.15], [2.71, 5.63, 9.81], [0.53, 6.09, 9.03], [11.05, 0.97, 6.44], [5.65, 3.77, 4.2], [0.03, 7.27, 2.73], [6.72, 10.59, 5.97], [6.05, 7.85, 6.46], [10.88, 10.65, 2.62], [5.48, 10.56, 3.93], [2.3, 6.27, 7.0], [5.5, 9.89, 7.98], [0.47, 5.16, 4.27], [7.89, 4.74, 3.86], [4.74, 5.82, 3.38], [2.25, 5.73, 2.27], [1.12, 2.49, 5.08], [10.38, 0.25, 8.66], [8.57, 7.48, 10.06]], "Si": [[0.82, 0.62, 0.13], [6.16, 2.03, 1.51], [5.74, 10.41, 9.45], [10.37, 10.81, 9.93], [3.17, 9.42, 1.76], [0.92, 9.55, 8.44], [9.71, 0.15, 3.2], [0.8, 6.64, 7.52], [10.18, 7.82, 3.51], [3.26, 4.97, 6.84], [9.56, 9.71, 5.49], [10.68, 5.41, 5.18], [0.89, 10.91, 2.89], [3.44, 6.68, 2.97], [4.36, 3.13, 11.05], [8.04, 8.91, 9.75], [1.15, 6.33, 3.38], [0.14, 1.18, 4.99], [2.86, 10.26, 10.47], [6.86, 9.17, 6.85]]}}, "density": {"method": "The volume that VASP's r²SCAN+rVV10 gave after the learned potential's quench.", "known_error": "It was 4% from the measured density (root mean square) in 45 oxide glasses and dense films.", "g_per_cm3": 2.15}, "thermal_conductivity": {"method": "Calculated by the harmonic theory of Allen and Feldman, in r²SCAN+rVV10 without spin, by our plane-wave PAW DFT code. That relaxed the cell's atoms again at its volume, to 0.003 eV/Å, and found its force constants by perturbation theory, at 500 eV and Γ. They were interpolated to 4×4×4 wavevectors, with the long-ranged forces of the Born charges. A mode's diffusivity sums its couplings to the others by the heat flux, and we gave that sum's delta function a Gaussian's standard deviation of 1.5 meV, which is four spacings of the lower half of the modes. The modes have Bose–Einstein statistics, and the structure is frozen at every temperature. Anharmonicity, the long free paths of sound waves, any electrons' heat and a film's interfaces are left out.", "known_error": "It usually reads low, and it failed its check on films. For about 55 bulk oxide glasses at room temperature, it gave a median 0.8 of the measured value, and 0.65 to 1.1 for eight in ten. About a quarter of those were measured as diffusivities, which we multiplied by our own heat capacities. For 19 oxide and nitride films the median was 0.8 too, but that range was 0.5 to 1.6, and it predicted the changes between one laboratory's films no better than assuming none. In–Zn and In–Ga–Zn oxides read 0.45 to 0.75, and no oxide of Hf or Zr could be checked. Other temperatures are nearly unchecked, and the cold values can be much lower still, as Si₃N₄'s was at 100 K.", "cautions": ["Some of these results are doubtful; see the notes after them."], "at_300_k_w_per_m_k": 0.566, "along_x_y_and_z_at_300_k_w_per_m_k": [0.602, 0.464, 0.632], "by_temperature_w_per_m_k": {"100 K": 0.29, "150 K": 0.391, "200 K": 0.465, "250 K": 0.522, "300 K": 0.566, "400 K": 0.629, "500 K": 0.671, "600 K": 0.699}, "notes_on_the_results": {"cautions": ["In this cell, some interpolated modes away from Γ are imaginary, and are left out."]}}, "dielectric_response": {"method": "Perturbation theory in r²SCAN+rVV10 by our DFT code, on a shifted 2×2×2 mesh, with the ions' part from the harmonic modes at Γ. One soft mode can dominate that part in a cell.", "known_error": "These weren't themselves checked against measurements. In 356 oxide cells both constants were a median 2% above those of a method in VASP, whose static constant erred by about 25% against measured oxides. That one was 1.6 to 1.8 times too high for five of nine films with much La or Zr, and only 0.4 to 0.6 of the four highest measured constants, those of Nb₂O₅, SrTa₂O₆, LaLuO₃ and a bismuth borate.", "electronic_dielectric_constant": 2.14, "static_dielectric_constant": 4.98, "mean_born_charges_e": {"B": 2.2, "K": 1.16, "O": -1.56, "Si": 3.04}}, "run_times": ["r²SCAN+rVV10 relaxation, perturbation theory with a field and Allen–Feldman sums in our DFT code (102 atoms): 514 s on 16 vCPUs (AMD EPYC)."]}